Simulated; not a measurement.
{"formula": "Ga2GeTe", "space_group": "I-42d", "property": "band gap", "method": {"name": "HSE06, without phonons or spin–orbit coupling, but for the values that name the coupling", "program": "dft", "known_error": "In our tests on 150 semiconductors to which it gave 1 to 4 eV, HSE06 missed the measured gap by 0.3 eV on average, and was up to about 1 eV too narrow in ionic ones."}, "notes": ["The change that spin–orbit coupling makes to the gap is from HSE06 made self-consistent with it.", "In our tests on 16 gaps under 4 eV, HSE06 with the coupling was 0.2 eV narrower than measured on average, and it can be 1 eV narrower in an ionic crystal."], "values": {"band_gap_eV": 1.13, "gap_type": "direct", "valence_top_at": "Γ", "conduction_bottom_at": "Γ", "least_direct_gap_eV": 1.13, "band_gap_with_spin_orbit_eV": 0.94, "least_direct_gap_with_spin_orbit_eV": 0.94}, "structure": {"cell": {"a": 5.934, "c": 11.883}, "sites": [["Ga", "8d", 0.2056, 0.25, 0.125], ["Ge", "4a", 0, 0, 0], ["Te", "4b", 0, 0, 0.5]], "relaxed_in": "r²SCAN+rVV10", "starting_structure": "a calculated one from the Alexandria database"}, "ground_state": {"method": "r²SCAN+rVV10", "program": "dft", "energy_above_hull_meV_per_atom": 0, "band_gap_eV": 0.77, "band_gap_with_spin_orbit_eV": 0.6, "magnetic_order": "none"}, "run_times": {"this_property": ["HSE06 single point with band energies (8 atoms, 75 k-points, bands at 3 k-points): 44 s on 16 vCPUs (AMD EPYC).", "HSE06 single point (8 atoms, 16 k-points): 7 s on 16 vCPUs (AMD EPYC).", "HSE06+SOC single point (8 atoms, 16 k-points): 38 s on 16 vCPUs (AMD EPYC).", "Together these used 24 vCPU-minutes."]}}